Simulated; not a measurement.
{"step": "MoO(CH2CHCH2)* → Mo(CH2CHCH2)* + O*", "face": "Mo(111)", "about": "Part of a network of reactions for the thermal atomic layer deposition of Mo on itself. The slab was cut from the crystal at rev-vdW-DF2's lattice (a = 3.149 Å), and is 9.7 Å thick, with its lowest 50% of atoms held. In rev-vdW-DF2 its surface energy is 8% above that of the lowest face that was tried, (110). In rev-vdW-DF2's tests of this slab with Cl, CO and an adatom, a finer k-mesh than the energies' moved an energy of adsorption by up to 0.03 eV (1.5%), a wider cell (where the site was the same) by 0.010 eV (0.6%), and more held layers by 0.06 eV (3.7%), where the percentages are of those energies' mean size.", "method": "Plane-wave PAW DFT in our DFT code. rev-vdW-DF2 made the structures and vibrations, from starts that learned potentials proposed, and r²SCAN+rVV10, optB88-vdW and RPBE are single points on those structures. optB88-vdW is close kin to rev-vdW-DF2, so their agreement shows little, and RPBE has no dispersion, so it binds large fragments too weakly. A star marks what is adsorbed. Each fragment is alone in its cell on a clean face, where a film that grows is crowded and rough. Energies are electronic, with no zero-point energy unless they say so. The slab is Mo84, with its lowest 42 atoms held, in a cell of 1.20 nm² by 27.5 Å, with a dipole correction. Its k-mesh is 2×2 shifted for structures and 3×3 shifted for energies, which are extrapolated from a Gaussian smearing of 0.2 eV. Each energy had a search for lower electronic states. rev-vdW-DF2's also tested for a magnet, and the other methods have spin only where it found one. Wavenumbers are with the slab held still, so by the reduced mass the stretch of a bond to one of its atoms is too low, by up to about half where that atom is much the lighter. Reactants and products are each at their lowest found, and apart, from runs that aren't among those timed here. Atoms count as bonded within 1.22 times the sum of their covalent radii plus 0.1 Å, and hollows of different stacking aren't told apart.", "search": "The learned potential PET-MAD began 18 scans and 40 guesses with the bonds half made, and refined the lowest, which it also tried at 24 other places. Another learned potential climbed from 32 copies of the lowest tops. DFT tried 3 of the lowest paths, and a lower one may exist. Moves between sites and conformers are taken to be faster than the step. One calculator jumped between all these structures, which is the likely cause of any warning on its trajectory's energy.", "known_errors": ["Against 15 barriers of small molecules on Ru, Rh, Ir and NiAl, derived from measurements (three are those of functionals that match molecular beams, one of them RPBE), the mean absolute error was 0.41 eV (46% of the mean size) in rev-vdW-DF2, 0.50 (55%) in r²SCAN+rVV10, 0.35 (39%) in optB88-vdW and 0.16 (18%) in RPBE. On average rev-vdW-DF2 put the 7 from the gas 0.56 eV (77%) too low, the 5 splittings on the surface 0.29 eV (31%) too low and the 3 recombinations 0.28 eV (22%) too high. In rev-vdW-DF2, 29 differences between them of over 0.2 eV (0.87 on average) were 58% off, and 86% had the right sign. So rev-vdW-DF2 missed our pass mark (0.2 eV and 25%, with differences under 50% off and 85% right in sign). RPBE met it. Trends between faces are barely tested. No measured case had a halogen, a precursor or a large ligand, or was on Mo or a silicide.", "In all 26 whole reactions that were checked against tabulated enthalpies (of metal halides, carbonyls and RuO₄), all four methods put the way from the gaseous precursor to the film too far uphill, by a mean 1.6 to 1.9 eV a molecule (47% to 57% of the mean size). Their spread doesn't show this error, and how it's shared among the steps is unknown.", "A random 162 steps were searched again on PET-MAD alone, about three times as hard and from another seed. In rev-vdW-DF2 its top was over 0.1 eV lower (about 14% of a typical barrier) in 24, and that much higher in 11. Only 10 of the lower ones were converged saddles that lead to the products, and those were at most 0.5 eV lower.", "As a test of the program alone, VASP made r²SCAN+rVV10 single points on the same structures for 1099 steps of smaller fragments without spin. Its barriers differed from our DFT code's by a mean 0.004 eV (0.6% of their mean size), and by at most 0.03."], "outcome": "The top is a saddle that was converged on DFT's forces, with a negative curvature along its mode. DFT relaxations from its two sides gave the structures before and after it. Those could stop at 0.05 eV/Å, so either may be a shelf and no true minimum.", "top_above_the_reactants_eV": {"rev-vdW-DF2": 0.73, "r²SCAN+rVV10": 0.83, "optB88-vdW": 0.64, "RPBE": 0.5, "range": "0.33 eV, 49% of their mean size (0.19 eV without RPBE)"}, "reaction_energy_eV": {"rev-vdW-DF2": 0.14, "r²SCAN+rVV10": 0.18, "optB88-vdW": 0.08, "RPBE": 0.05, "range": "0.13 eV, 116% of their mean size (0.10 eV without RPBE)", "signs": "agree"}, "rates": {"about": "By transition-state theory, at kT/h over the highest in free energy of the top and the two sides, with no tunnelling, diffusion or count of equivalent paths. Where two fragments meet, a constant is per site, and is to be multiplied by both coverages. The adsorbate's atoms vibrate harmonically on a rigid slab, with imaginary modes and those under 50 cm⁻¹ raised to that, which understates the entropy of what is loosely bound.", "°C": [200, 300, 400], "forward": {"rev-vdW-DF2_zero_point_change_to_the_top_eV": 0.02, "rev-vdW-DF2_prefactor_over_the_top_at_300_°C_per_s": "2.9e+13", "log10_rate_constant_per_s": {"rev-vdW-DF2": [5.3, 6.8, 7.8], "r²SCAN+rVV10": [4.3, 6.0, 7.1], "optB88-vdW": [6.3, 7.6, 8.5], "RPBE": [7.8, 8.8, 9.6], "range": [3.5, 2.8, 2.5], "range_without_RPBE": [2.0, 1.6, 1.4]}}, "backward": {"rev-vdW-DF2_zero_point_change_to_the_top_eV": -0.02, "rev-vdW-DF2_prefactor_over_the_top_at_300_°C_per_s": "6.2e+12", "log10_rate_constant_per_s": {"rev-vdW-DF2": [6.7, 7.8, 8.5], "r²SCAN+rVV10": [6.1, 7.3, 8.1], "optB88-vdW": [7.0, 8.0, 8.8], "RPBE": [8.2, 9.0, 9.6], "range": [2.1, 1.7, 1.5], "range_without_RPBE": [0.9, 0.7, 0.7]}}}, "in_rev-vdW-DF2": {"apart": {"MoO(CH2CHCH2)*": "Mo to 7 Mo; C to 2 Mo; H to 1 Mo (×2); C to 1 Mo; O to 2 Mo", "Mo(CH2CHCH2)*": "Mo to 7 Mo; C to 1 Mo (×2)", "O*": "O to 4 Mo"}, "along_the_path": {"before": {"eV_against_the_top_on_the_structures_mesh": -0.66, "parting_Mo1–O10_Å": 2.04, "bonded": "Mo to 7 Mo; C to 1 Mo (×2); O to 2 Mo"}, "top": {"eV_against_the_top_on_the_structures_mesh": 0.0, "parting_Mo1–O10_Å": 2.97, "bonded": "Mo to 7 Mo; C to 1 Mo (×2); O to 2 Mo"}, "after": {"eV_against_the_top_on_the_structures_mesh": -0.4, "parting_Mo1–O10_Å": 3.66, "bonded": "Mo to 7 Mo; C to 1 Mo (×2); O to 4 Mo"}}, "at_the_top": {"bonds_to_the_slab_Å": {"Mo1–Mo(s)": [2.54, 2.62, 2.65, 2.71, 3.04, 3.05, 3.06], "C2–Mo(s)": [2.4], "C7–Mo(s)": [2.46], "O10–Mo(s)": [2.0, 2.04]}, "own_bonds_Å": {"Mo1–C2": 2.35, "Mo1–C5": 2.15, "C2–C5": 1.46, "Mo1–C7": 2.33, "C5–C7": 1.45}, "bader_charge_e": -1.34, "bader_charges_e": {"Mo1": 0.42, "C2": -0.34, "C5": -0.18, "C7": -0.32, "O10": -1.05}, "work_function_eV": {"clean": 4.27, "with_it": 4.04}, "d_band_centre_of_the_bonded_atoms_when_clean_eV": -0.17, "largest_move_of_a_slab_atom_Å": 0.21, "wavenumbers_cm-1": "132i 103 122 141 151 180 197 242 312 378 389 491 509 650 684 746 863 921 936 950 1157 1164 1330 1368 1384 2811 2838 3010 3029 3045", "structure_Å": "Mo1 0.00 0.00 0.92; C2 -1.51 -1.07 2.36; H3 -2.61 -0.96 2.16; H4 -1.28 -2.01 2.88; C5 -0.83 0.09 2.91; H6 -0.08 -0.08 3.69; C7 -1.02 1.45 2.43; H8 -0.46 2.20 2.99; H9 -2.06 1.76 2.19; O10 1.82 -2.33 1.04; Mo(s) 0.03 -0.01 -1.62; Mo(s) 1.74 1.94 -0.67; Mo(s) -2.53 0.49 -0.72; Mo(s) 0.80 -2.46 -0.68; Mo(s) -1.74 -1.91 0.12; Mo(s) -0.85 2.36 0.15; Mo(s) 2.47 -0.61 0.16"}}, "run_times": ["a search for a fragment's poses with the learned potential PET-MAD (94 atoms): 837 s on 16 vCPUs (AMD EPYC).", "a search for a step's saddles with the learned potential PET-MAD (94 atoms): 385 s on 16 vCPUs (Intel Xeon).", "rev-vdW-DF2 search for a saddle and its ends in our DFT code, with the learned potential PET-MAD choosing the steps (94 atoms): 1,062 s on 16 vCPUs (AMD EPYC).", "rev-vdW-DF2 relaxation of a slab in our DFT code (84 atoms): 71 s on 16 vCPUs (Intel Xeon).", "rev-vdW-DF2 single point on a slab in our DFT code, with a search for lower electronic states, 3 runs (84 to 94 atoms): 73 to 1,166 s each on 16 vCPUs (AMD EPYC, Intel Xeon).", "r²SCAN+rVV10 single point on a slab in our DFT code, with a search for lower electronic states, 2 runs (84 to 94 atoms): 220 to 810 s each on 16 vCPUs (AMD EPYC, Intel Xeon).", "optB88-vdW single point on a slab in our DFT code, with a search for lower electronic states, 2 runs (84 to 94 atoms): 70 to 92 s each on 16 vCPUs (AMD EPYC).", "RPBE single point on a slab in our DFT code, with a search for lower electronic states, 2 runs (84 to 94 atoms): 73 to 80 s each on 16 vCPUs (AMD EPYC, Intel Xeon).", "searches for saddles and their ends with a learned potential, and not DFT (94 atoms): 24 s on one shared H100.", "rev-vdW-DF2 force constants of an adsorbate by finite differences in our DFT code, 2 runs (94 atoms): 1,483 to 2,013 s each on 16 vCPUs (Intel Xeon)."]}